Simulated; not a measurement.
{"formula": "Sr4RhPd", "space_group": "C2/c", "property": "relaxed structure and formation energy", "method": {"name": "r²SCAN", "program": "dft", "known_error": "On alloys and other crystals with few anions or none in our tests, it missed measured formation enthalpies by 0.05 eV per atom and volumes by 1.5% on average. Its competing phases and elements may have used any of our builds. Put on one zero, their energies agreed within 0.13 meV per atom in nine of ten, but about one magnetic run in fifty ended in another state."}, "notes": ["A learned potential took the relaxation's first steps, and DFT finished it. No distortion of lower symmetry was looked for, except any that an order of spins or orbitals brings, so the crystal may be unstable against one.", "The hull is built from a list of measured and predicted phases of these elements, in the same method. Most of those were relaxed by a learned potential and then loosely by DFT, which in a few left the potential's cell as it was.", "In our tests the cohesive energies of 22 transition metals missed by 0.4 eV per atom on average, and a compound carries its elements' errors in proportion.", "The states at the Fermi level are averaged over about 0.1 eV.", "A label such as Sr1 counts that element's sites, in the structure's order.", "The formation energy is relative to fcc Sr (ferromagnetic in r²SCAN, unlike the real metal; the moments lower that metal by about 8 meV per Sr atom), fcc Rh and fcc Pd (ferromagnetic in r²SCAN, unlike the real metal; the moments lower that metal by about 10 meV per Pd atom).", "Our list of phases has no other structure of this formula, so none was compared."], "values": {"formation_energy_eV_per_atom": -0.325, "energy_above_hull_meV_per_atom": 13, "cohesive_energy_eV_per_atom": 3.11, "band_gap_eV": 0.0, "states_at_fermi_level_per_eV_per_atom": 0.43, "unenhanced_sommerfeld_coefficient_mJ_per_K2_per_mol_of_atoms": 1.02, "density_g_per_cm3": 4.67, "volume_Å3_per_atom": 33.17, "magnetic_order": "none", "dimensions_of_bonding": 3, "is_polar": false, "nearest_neighbours_Å": {"Sr–Rh": 3.04, "Sr–Pd": 3.12}, "neighbours": {"Sr1": "2 Pd at 3.22 and 3.34 Å, 2 Rh at 3.22 Å and 8 Sr at 3.62 to 4.09 Å", "Sr2": "2 Rh at 3.04 and 3.07 Å, 2 Pd at 3.12 and 3.41 Å and 9 Sr at 3.62 to 4.09 Å", "Rh": "8 Sr (2 at 3.04, 2 at 3.07 and 4 at 3.22 Å) and 2 Rh at 3.45 Å", "Pd": "8 Sr at 3.12 to 3.41 Å"}, "lowest_mixture_of_other_formulas": [{"formula": "Sr5Rh2", "space_group": "C2/c", "share_of_atoms": 0.583, "formation_energy_eV_per_atom": -0.195, "structure_is_from": "Alexandria"}, {"formula": "Sr3Pd2", "space_group": "R-3", "share_of_atoms": 0.417, "formation_energy_eV_per_atom": -0.538, "structure_is_by_analogy": true}], "energy_above_that_mixture_meV_per_atom": 13}, "structure": {"cell": {"a": 9.779, "b": 14.354, "c": 6.901, "beta": 124.72}, "sites": [["Sr", "8f", 0.127, 0.1752, 0.097], ["Sr", "8f", 0.2042, 0.4417, 0.2633], ["Rh", "4e", 0, 0.0017, 0.25], ["Pd", "4e", 0, 0.6366, 0.25]], "relaxed_in": "r²SCAN", "before_relaxation": {"source": "a calculated one from the Open Quantum Materials Database", "space_group": "C2/c", "cell": {"a": 9.783, "b": 14.368, "c": 6.882, "beta": 124.31}, "sites": [["Sr", "8f", 0.1262, 0.1754, 0.0955], ["Sr", "8f", 0.2035, 0.4412, 0.2655], ["Rh", "4e", 0, 0.0015, 0.25], ["Pd", "4e", 0, 0.6363, 0.25]]}}, "notes_on_the_results": {"notes": ["The relaxed crystal is itself among the listed phases, one from OQMD.", "No lower state came from starting with parallel spins."]}, "run_times": {"relaxation_and_ground_state": ["The learned potential PET-MAD, first guess at the structure, which DFT may not use (12 atoms): 14 s on 4 vCPUs (AMD EPYC).", "r²SCAN single point, 2 runs (12 atoms): 18 s (80 k-points, light settings) and 55 s (36 k-points, spin-polarised) on 4 vCPUs (AMD EPYC).", "r²SCAN single point, 3 runs (12 atoms): from 11 s to 17 s (both of those: 80 k-points, spin-polarised, light settings) on 16 vCPUs (AMD EPYC), summing to 44 s.", "r²SCAN relaxation (12 atoms, 120 k-points, 4 steps): 14 s on 16 vCPUs (AMD EPYC).", "r²SCAN single point with band energies (12 atoms, 120 k-points, bands at 171 k-points): 31 s on 16 vCPUs (AMD EPYC).", "Together these used 30 vCPU-minutes."]}}